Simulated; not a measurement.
{"formula": "YMg3Ni7Rh", "space_group": "R3m", "property": "plasma frequency and Fermi velocity", "method": {"name": "r²SCAN", "program": "The DFT code and BoltzTraP2 26.3.1", "known_error": "In our tests on 28 metals, its plasma frequencies missed the measured ones by 13% in the median and were mostly too high, most of all in the magnets Fe and FeSn, at 1.7 and 2.6 times the measured."}, "notes": ["BoltzTraP2 interpolated the bands from 396 irreducible k-points. The sums over the Fermi surface are at 300 K, without spin–orbit coupling. The plasma frequency is Drude's, unscreened. All electrons are taken to have one mean free path λ, which isn't calculated. Correlations that make electrons heavier are left out.", "These are the figures of the magnetic order that is given, and can change much with that order."], "caution": "The crystal's structure or ground state is in some doubt; see the notes after the results.", "values": {"plasma_frequency_eV": 3.07, "rms_fermi_velocity_1e5_m_per_s": 2.37, "resistivity_times_mean_free_path_1e-16_ohm_m2": 14.2, "lowest_plasma_frequency_eV": 2.89, "highest_plasma_frequency_eV": 3.15, "resistivity_times_mean_free_path_along_best_axis_1e-16_ohm_m2": 13.6, "resistivity_times_mean_free_path_along_worst_axis_1e-16_ohm_m2": 15.6, "spin_polarisation_of_current_percent": 27}, "structure": {"cell": {"a": 4.829, "c": 24.504}, "sites": [["Y", "3a", 0, 0, 0], ["Mg", "3a", 0, 0, 0.1268], ["Mg", "3a", 0, 0, 0.4957], ["Mg", "3a", 0, 0, 0.6137], ["Ni", "3a", 0, 0, 0.8108], ["Ni", "9b", 0.1674, 0.8326, 0.3983], ["Ni", "9b", 0.1667, 0.8333, 0.8902], ["Rh", "3a", 0, 0, 0.3097]], "relaxed_in": "r²SCAN", "starting_structure": "a calculated one, made by putting other elements into a structure from the Materials Project or the Crystallography Open Database and relaxing it with the learned potential PET-OMat"}, "ground_state": {"method": "r²SCAN", "program": "dft", "energy_above_hull_meV_per_atom": 27, "magnetic_order": "ferromagnetic", "kind_of_order_is_decided_in_this_method": false}, "notes_on_the_results": {"notes": ["The plasma frequency is 3.15 eV in the ab plane and 2.89 along c, with a root mean square of 3.07.", "The resistivity times λ is 13.6 × 10⁻¹⁶ Ω m² in the ab plane and 15.6 along c, with a harmonic mean of 14.2.", "The mean plasma frequency is 2.45 eV for the majority spin and 1.85 eV for the minority spin, which add in squares. In these sums the two spins have 0.32 and 0.55 states per eV and atom, with root-mean-square velocities of 3.12 and 1.80 × 10⁵ m/s. With one relaxation time, the current's spin polarisation is 27%, in favour of the majority spin.", "The remaining notes are on the crystal's structure and ground state.", "The magnetic order is undecided, since the lowest states are too close to rank with confidence. DFT often gives a metal weak moments that the real one lacks, so this one's may not be real."]}, "run_times": {"this_property": ["r²SCAN single point with band energies, 5 runs (12 atoms, 500 k-points, spin-polarised): from 30 s (bands at 58 k-points) to 74 s (bands at 320 k-points) on 16 vCPUs (AMD EPYC), summing to 4.3 min.", "BoltzTraP2, band interpolation and Boltzmann transport, 3 runs (12 atoms): from 6 s (19 bands, 144 irreducible k-points) to 7 s (19 bands, 396 irreducible k-points) on 4 vCPUs (AMD EPYC), summing to 20 s.", "Together these used 71 vCPU-minutes."]}}